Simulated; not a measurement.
{"formula": "La3Cu2Ag2", "space_group": "C2/m", "property": "optical response and colour of a metal", "method": {"name": "r²SCAN", "program": "dft", "known_error": "In our tests on 21 metals, its reflectance near 633 nm missed the measured one by 4 percentage points in the median, but by 19 to 28 in copper, TiN and AuAl₂, and in an earlier test by 38 in VN."}, "notes": ["The spectrum is that of independent particles, without local fields or spin–orbit coupling. The free electrons' damping isn't calculated, but taken as 0.1 eV. The transitions between bands are smeared by 0.1 eV, and their lifetimes, which would smooth peaks and dips, are left out.", "A reflectance is a flat surface's at normal incidence, and the colour is that of its mirror reflection in daylight. They and ε are means over polarisations. The film is free-standing and has that mean ε, and the sunlight is AM1.5G. The sphere is far smaller than the wavelength, and a value for a range is a mean over photon energy.", "r²SCAN puts the filled d bands of Cu and Ag too high, so any transitions from them begin too low, in a true metal by some tenths of an eV. r²SCAN misplaces the f levels of La, so the transitions from or to them are unreliable.", "The lowest plasmon is taken as the first energy at which ε₁ rises through zero with an ε₂ under 2, or under 5 if that zero is sharp. The strongest peak of energy loss can lie far higher. Over 8 eV ε₁ often grazes zero, so the plasmon can be many eV wide, and another zero could have counted. Its energy hasn't been tested against measurement."], "values": {"unscreened_plasma_energy_of_free_electrons_eV": 3.0, "least_unscreened_plasma_energy_over_polarisations_eV": 2.45, "polarisation_of_plasmon_and_onset": "in the direction in which the crystal conducts best", "lowest_plasmon_eV": 11.16, "interband_onset_eV": null, "reflectance_percent": {"450 nm": 44, "550 nm": 54, "633 nm": 65, "650 nm": 66}, "permittivity_at_633_nm": {"ε1": -9.2, "ε2": 10}, "interband_ε2": {"0.5 eV": 89, "0.75 eV": 64, "1 eV": 46, "1.25 eV": 30, "1.5 eV": 22, "2 eV": 9.7, "3 eV": 8.4, "5 eV": 4.7}, "plasmonic_quality_−ε1/ε2_at_633_nm": 0.88, "colour_CIELAB": {"L*": 79, "a*": 5, "b*": 11, "C*": 12}, "sunlight_absorbed_by_an_opaque_piece_percent": 36, "daylight_through_a_10_nm_film_percent": 42, "width_of_hyperbolic_range_eV": 0.0, "absorption_of_a_small_sphere_in_water_um2_per_um3": {"400 to 700 nm": 27, "700 to 1350 nm": 4.8}, "mean_interband_ε2_from_800_to_2500_nm": 47}, "structure": {"cell": {"a": 11.099, "b": 4.175, "c": 8.111, "beta": 108.74}, "sites": [["La", "2a", 0, 0, 0], ["La", "4i", 0.1824, 0, 0.6646], ["Cu", "4i", 0.3058, 0, 0.0612], ["Ag", "4i", 0.4683, 0, 0.6648]], "relaxed_in": "r²SCAN", "starting_structure": "a calculated one from the Alexandria database"}, "ground_state": {"method": "r²SCAN", "program": "dft", "energy_above_hull_meV_per_atom": 4, "magnetic_order": "none"}, "notes_on_the_results": {"notes": ["The free electrons' plasma energy is 3.00 eV (3.5 along b, 3.0 at 45° from a and 2.4 at 26° from c). The plasmon is given for light polarised in the direction in which the crystal conducts best. That polarisation's ε₁ first rises through zero at 5.68 eV, but with an ε₂ of 4.3 that is too damped to count as a plasmon. With such a loss a zero counts only if its width is under a fifth of its energy, and this one's width is more than that energy. The lowest zero that is sharp, or has little loss, is the plasmon at 11.16 eV.", "For light polarised in the direction in which the crystal conducts best, the ε₂ of the transitions between bands is already over 1 at 0.3 eV, the lowest energy that is looked at, so no onset is given. A clear window, in which it stays under 1 just above the plasmon, is looked for only where the plasmon lies under 5 eV.", "At 633 nm, by axis, ε is −12 + 10i along b, −10 + 11i at 13° from a and −5.3 + 9.7i at 32° from c. Depending on the polarisation, the reflectance runs from 56 to 71%, a contrast of 15 points.", "The absorption of a small sphere of it in water has no strong, clear peak between 0.5 and 5 eV, but rises to 82 μm² per μm³ by 5 eV. The sphere's plasmon needs ε₁ near −3.5 and a small ε₂.", "From 4.75 eV to 6.22 eV, ε₁ is negative for one polarisation and positive for another, and that is the widest of several such stretches. But to count as hyperbolic it has to be larger in size than ε₂ in both, and no such range is 0.05 eV wide. Within that stretch it comes nearest at 5.84 eV, where ε is −0.92 + 5.1i at 31° from c and 0.86 + 4.9i at 50° from a."]}, "run_times": {"this_property": ["r²SCAN single point with independent-particle optics (7 atoms, 392 k-points, 196-point k-mesh for the optics, 142 bands, k·p interpolation between the k-points): 2.5 min on 4 vCPUs (AMD EPYC)."]}}